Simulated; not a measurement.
{"formula": "Ag2TeSe2", "space_group": "C2/m", "property": "optical response and colour of a metal", "method": {"name": "r²SCAN+rVV10", "program": "dft", "known_error": "In our tests on 21 metals, its reflectance near 633 nm missed the measured one by 4 percentage points in the median, but by 19 to 28 in copper, TiN and AuAl₂, and in an earlier test by 38 in VN."}, "notes": ["The spectrum is that of independent particles, without local fields or spin–orbit coupling. The free electrons' damping isn't calculated, but taken as 0.1 eV. The transitions between bands are smeared by 0.1 eV, and their lifetimes, which would smooth peaks and dips, are left out.", "r²SCAN+rVV10 puts the filled d bands of Ag too high, so any transitions from them begin too low, in a true metal by some tenths of an eV.", "The lowest plasmon is taken as the first energy at which ε₁ rises through zero with an ε₂ under 2, or under 5 if that zero is sharp. The strongest peak of energy loss can lie far higher. Over 8 eV ε₁ often grazes zero, so the plasmon can be many eV wide, and another zero could have counted. Its energy hasn't been tested against measurement."], "values": {"unscreened_plasma_energy_of_free_electrons_eV": 3.19, "least_unscreened_plasma_energy_over_polarisations_eV": 1.92, "polarisation_of_plasmon_and_onset": "in the direction in which the crystal conducts best", "lowest_plasmon_eV": 13.93, "interband_onset_eV": null, "reflectance_percent": {"450 nm": 49, "550 nm": 46, "633 nm": 43, "650 nm": 43}, "permittivity_at_633_nm": {"ε1": 10, "ε2": 19}, "interband_ε2": {"0.5 eV": 7.7, "0.75 eV": 6.8, "1 eV": 11, "1.25 eV": 14, "1.5 eV": 15, "2 eV": 19, "3 eV": 10, "5 eV": 6.7}, "colour_CIELAB": {"L*": 74, "a*": -2, "b*": -4, "C*": 4}, "sunlight_absorbed_by_an_opaque_piece_percent": 57, "daylight_through_a_10_nm_film_percent": 35, "width_of_hyperbolic_range_eV": 0.0, "absorption_of_a_small_sphere_in_water_um2_per_um3": {"400 to 700 nm": 8.7, "700 to 1350 nm": 3.4}, "mean_interband_ε2_from_800_to_2500_nm": 11}, "structure": {"cell": {"a": 8.122, "b": 3.854, "c": 7.768, "beta": 99.73}, "sites": [["Ag", "4i", 0.1648, 0, 0.5956], ["Te", "2a", 0, 0, 0], ["Se", "4i", 0.4789, 0, 0.732]], "relaxed_in": "r²SCAN+rVV10", "starting_structure": "a calculated one from the Alexandria database"}, "ground_state": {"method": "r²SCAN+rVV10", "program": "dft", "energy_above_hull_meV_per_atom": 86, "magnetic_order": "none"}, "notes_on_the_results": {"notes": ["A reflectance is a flat surface's at normal incidence, and the colour is that of its mirror reflection in daylight. They and ε are means over polarisations. The film is free-standing, and the sunlight is AM1.5G. The sphere is far smaller than the wavelength, and a value for a range is a mean over photon energy.", "The crystal is so anisotropic that the film is calculated from the whole tensor of ε, and not from its mean. The film's value is the daylight that passes through flat grains which are much wider than the wavelength, averaged over all their orientations, for unpolarised light that falls face on. A single crystal 10 nm thick would pass 13 to 45%, depending on its orientation. A film whose grains are far smaller than its thickness would pass 24%, by Bruggeman's effective medium. We haven't tested either model of the grains against a measured film, and grains of a size between them can give a value outside both.", "The free electrons' plasma energy is 3.19 eV (3.9 nearly perpendicular to the ab plane, 3.4 along b and 1.9 at 3° from a). The plasmon is given for light polarised in the direction in which the crystal conducts best. That polarisation's ε₁ first rises through zero at 0.69 eV, but with an ε₂ of 14 that is too damped to count as a plasmon. The lowest zero that is sharp, or has little loss, is the plasmon at 13.93 eV.", "Up to 8 eV, the mean ε₂ of the transitions between bands has local peaks of 22 at 2.3 eV and 7.6 at 5.9 eV. For light polarised in the direction in which the crystal conducts best, the ε₂ of the transitions between bands is already over 1 at 0.3 eV, the lowest energy that is looked at, so no onset is given. A clear window, in which it stays under 1 just above the plasmon, is looked for only where the plasmon lies under 5 eV.", "At 633 nm, by axis, ε is 6.4 + 2.3i nearly perpendicular to the bc plane, 6.7 + 28i along b and 17 + 27i at 3° from c. Depending on the polarisation, the reflectance runs from 21 to 56%, a contrast of 35 points.", "Between 0.5 and 5 eV, a small sphere of it in water absorbs with its most prominent peak at 0.62 eV, where its cross-section for each volume is 9.6 μm² per μm³ and ε is −2.2 + 2.9i for the polarisation that absorbs most. By 5 eV that cross-section has risen further, to 59. The sphere's plasmon needs ε₁ near −3.5 and a small ε₂.", "From 2.36 eV to 7.58 eV, ε₁ is negative for one polarisation and positive for another. But to count as hyperbolic it has to be larger in size than ε₂ in both, and no such range is 0.05 eV wide. Within that stretch it comes nearest at 5.40 eV, where ε is −3.4 + 4.7i along c and 7.2 + 7.5i perpendicular to the bc plane."]}, "run_times": {"this_property": ["r²SCAN+rVV10 single point with independent-particle optics (5 atoms, 540 k-points, 34 empty bands): 75 min on 4 vCPUs (AMD EPYC)."]}}